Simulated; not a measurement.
{"material": "amorphous Zn₀.₆Al₀.₄O₀.₇₃N₀.₃₁ on 4H-SiC", "family": "amorphous insulators on GaN and silicon carbide", "design": {"channel": "4H-SiC", "host": "Zn", "guest": "Al", "share": 0.4, "nitrogen": 0.3}, "what": "one cell of amorphous Zn₀.₆Al₀.₄O₀.₇₃N₀.₃₁", "formula": "Al28Zn42N22O51", "method": "Quenched from the melt with the learned potential PET-MAD, which also gave the vibrations, and relaxed with its cell in r²SCAN (our DFT code). The gap with vibrations is from one snapshot, so its difference from the gap at rest is noisy. A gap is at Γ. It passes over one filled level for every 20 anions, and up to as many empty ones that are spread over fewer than ten atoms. The optical permittivity is from r²SCAN in VASP.", "check_against_measurements": {"summary": "Barriers for holes were compared with 18 photoemission values from three groups, mostly of simple oxides on GaN. A change of insulator within one group's values was 0.63 eV off, against 1.03 eV for predicting no change, but among the metal oxides alone it was hardly better than predicting no change. Barriers for electrons failed the same check (1.6 eV off, no better than no change), and oxynitrides, the interface's own dipole and the other properties are unchecked.", "properties": {"barrier for holes": {"bar": "missed, with an error in a change of 0.63 eV, where 0.5 was allowed and predicting no change gives 1.03", "least_change_taken_as_resolved": "0.65 eV"}}, "failed": {"barrier for electrons": "an error in a change of 1.63 eV, against a bar of 0.50 and 1.60 for predicting no change"}}, "known_limit": "Against 12 measured cases on GaN and SiC, ten of this method's conduction edges were within about 0.8 eV, as often high as low. MgO's was about 3 eV too low, and that of an oxide of Al and Ti 1.5 eV too high. So a change in the barrier for electrons between insulators was no better than predicting none.", "caveats": ["By our own rule, a cell is partly crystallised if its cations' strongest Bragg peak is over half a perfect crystal's. Glassy ones have 0.15 to 0.4 of it, and some lie between.", "The hybrid's gaps of these glasses can miss those of real films by about 2 eV either way. Silica's is 9.9 eV against a measured 8.9 (Afanas'ev and Stesmans, 2000), and MgO's barriers on GaN are 2.3 eV for holes and 0.1 for electrons, against a measured 1.2 and 2.8 (Supardan and colleagues, 2019)."], "quench_ps": 14.1, "partly_crystallised": false, "density_g_cm3": 3.817, "optical_permittivity_zz": 3.49, "gap_ev": {"r2scan": 1.786, "hse06": 2.731, "dielectric_dependent_pbe0": 3.751, "dielectric_dependent_pbe0_with_vibrations": 3.687}, "cations": {"Al": {"anions_around": 4.071, "median_bond_angstrom": 1.798}, "Zn": {"anions_around": 3.262, "median_bond_angstrom": 1.952}}, "largest_force_left_ev_angstrom": 0.03, "structure_from_learned_potential": {"lattice_angstrom": [[12.639, 0.0, 0.0], [0.0, 12.639, 0.0], [0.0, 0.0, 12.639]], "sites_fractional": [["N", 0.7247, 0.2714, 0.7295], ["Zn", 0.8491, 0.1418, 0.0645], ["O", 0.7396, 0.0923, 0.1729], ["N", 0.667, 0.1514, 0.3929], ["O", 0.3728, 0.2128, 0.9095], ["Zn", 0.1587, 0.6256, 0.1752], ["N", 0.557, 0.8385, 0.8466], ["Al", 0.3905, 0.6856, 0.117], ["O", 0.0651, 0.2612, 0.3287], ["O", 0.6018, 0.242, 0.9124], ["O", 0.153, 0.1522, 0.9765], ["Zn", 0.3437, 0.4929, 0.2435], ["O", 0.8442, 0.4902, 0.8763], ["Zn", 0.1952, 0.1937, 0.3116], ["N", 0.3563, 0.8103, 0.0452], ["O", 0.6259, 0.5298, 0.1918], ["Zn", 0.5107, 0.5368, 0.6647], ["O", 0.8366, 0.2707, 0.2776], ["Al", 0.289, 0.1153, 0.9636], ["N", 0.9966, 0.9396, 0.5296], ["O", 0.7466, 0.576, 0.4995], ["Zn", 0.3891, 0.518, 0.4938], ["Al", 0.8898, 0.8462, 0.4834], ["O", 0.1368, 0.8328, 0.3065], ["O", 0.1509, 0.8484, 0.8612], ["Al", 0.5069, 0.7613, 0.7312], ["Zn", 0.9588, 0.4511, 0.5807], ["Al", 0.9001, 0.5973, 0.8107], ["Al", 0.4954, 0.1829, 0.8514], ["Al", 0.7296, 0.2059, 0.857], ["N", 0.8077, 0.2577, 0.9723], ["Zn", 0.0888, 0.8463, 0.1633], ["Zn", 0.2174, 0.4116, 0.6395], ["Zn", 0.4759, 0.2251, 0.1907], ["O", 0.0389, 0.7667, 0.7004], ["N", 0.2095, 0.2964, 0.7456], ["N", 0.5204, 0.5635, 0.4316], ["Zn", 0.5337, 0.936, 0.5156], ["Al", 0.5992, 0.4095, 0.2499], ["O", 0.0106, 0.6406, 0.8798], ["O", 0.9332, 0.0931, 0.3697], ["Al", 0.2244, 0.9246, 0.3636], ["Zn", 0.697, 0.7551, 0.8811], ["Al", 0.5988, 0.3401, 0.7103], ["Zn", 0.1209, 0.8595, 0.5785], ["Zn", 0.1557, 0.4873, 0.4255], ["Zn", 0.7867, 0.0573, 0.4018], ["O", 0.9885, 0.1439, 0.147], ["O", 0.3466, 0.0663, 0.0768], ["N", 0.5758, 0.6754, 0.6421], ["O", 0.9304, 0.5591, 0.6793], ["Zn", 0.6232, 0.5905, 0.0643], ["Al", 0.627, 0.9686, 0.9044], ["O", 0.9026, 0.9342, 0.7781], ["Zn", 0.4226, 0.9476, 0.8005], ["Al", 0.8284, 0.3846, 0.3695], ["Al", 0.6891, 0.8328, 0.3411], ["O", 0.2911, 0.0032, 0.8738], ["Zn", 0.7183, 0.6993, 0.6099], ["O", 0.3031, 0.4312, 0.3878], ["N", 0.3381, 0.2149, 0.2745], ["Zn", 0.2815, 0.5603, 0.9772], ["Zn", 0.5374, 0.7029, 0.4965], ["Al", 0.8189, 0.6215, 0.3839], ["O", 0.1246, 0.9564, 0.0746], ["O", 0.6425, 0.61, 0.9212], ["O", 0.6085, 0.3928, 0.5759], ["Zn", 0.6761, 0.2852, 0.0438], ["O", 0.2281, 0.9547, 0.6654], ["O", 0.8687, 0.5068, 0.3267], ["N", 0.6183, 0.2854, 0.1796], ["Zn", 0.4739, 0.8515, 0.298], ["Zn", 0.4421, 0.1707, 0.5978], ["Zn", 0.0322, 0.2909, 0.4806], ["Al", 0.0531, 0.0724, 0.0432], ["Al", 0.3344, 0.9242, 0.582], ["O", 0.16, 0.0481, 0.3777], ["O", 0.7458, 0.8874, 0.9394], ["Zn", 0.432, 0.9425, 0.0629], ["Al", 0.7103, 0.2014, 0.2585], ["O", 0.7198, 0.6987, 0.3186], ["Zn", 0.2225, 0.724, 0.4113], ["O", 0.4611, 0.7104, 0.2314], ["Zn", 0.3523, 0.068, 0.2297], ["Al", 0.1075, 0.7221, 0.8189], ["Zn", 0.0222, 0.7065, 0.3154], ["Zn", 0.6243, 0.2727, 0.4735], ["O", 0.0611, 0.1553, 0.5521], ["N", 0.8316, 0.7911, 0.6027], ["O", 0.343, 0.9322, 0.2911], ["N", 0.346, 0.511, 0.6387], ["Zn", 0.1451, 0.1814, 0.6731], ["Al", 0.1791, 0.9695, 0.793], ["Al", 0.6381, 0.4927, 0.4789], ["Zn", 0.1307, 0.2682, 0.8751], ["O", 0.0855, 0.0693, 0.7678], ["O", 0.5186, 0.0743, 0.2349], ["O", 0.5746, 0.9892, 0.0364], ["Zn", 0.9375, 0.6668, 0.5743], ["Zn", 0.5118, 0.1018, 0.3932], ["Zn", 0.8058, 0.2924, 0.6141], ["O", 0.7941, 0.9062, 0.3984], ["Al", 0.6255, 0.0088, 0.1648], ["O", 0.9333, 0.0372, 0.9789], ["Zn", 0.3418, 0.3339, 0.8122], ["N", 0.5671, 0.8307, 0.4248], ["O", 0.483, 0.2508, 0.7224], ["Zn", 0.7075, 0.483, 0.8337], ["Zn", 0.986, 0.0079, 0.6687], ["O", 0.7347, 0.0664, 0.867], ["O", 0.0509, 0.3854, 0.9261], ["N", 0.2889, 0.5765, 0.129], ["N", 0.2536, 0.8448, 0.4882], ["O", 0.1677, 0.6096, 0.3408], ["Zn", 0.1008, 0.5127, 0.8774], ["N", 0.8789, 0.3426, 0.5002], ["Al", 0.8967, 0.8072, 0.7265], ["O", 0.8246, 0.7134, 0.8046], ["O", 0.4209, 0.8566, 0.6722], ["Zn", 0.5748, 0.632, 0.3], ["Al", 0.0403, 0.0561, 0.4537], ["N", 0.5696, 0.4589, 0.7892], ["N", 0.2104, 0.6144, 0.8426], ["O", 0.3732, 0.4763, 0.8739], ["Al", 0.5043, 0.5526, 0.8846], ["Zn", 0.4568, 0.7717, 0.938], ["Zn", 0.9045, 0.3638, 0.9405], ["N", 0.9288, 0.7121, 0.4273], ["O", 0.0381, 0.7043, 0.1644], ["O", 0.5247, 0.0507, 0.834], ["O", 0.4676, 0.6183, 0.0138], ["O", 0.4628, 0.3978, 0.2732], ["O", 0.6782, 0.4008, 0.3716], ["N", 0.1038, 0.4171, 0.5411], ["Al", 0.9582, 0.1925, 0.2734], ["O", 0.4634, 0.2587, 0.4644], ["Al", 0.8421, 0.9776, 0.8942], ["Al", 0.325, 0.5702, 0.7681], ["Al", 0.3862, 0.318, 0.3639], ["O", 0.6315, 0.8887, 0.2288], ["Zn", 0.2291, 0.8745, 0.9927], ["N", 0.4275, 0.0366, 0.5309], ["O", 0.4339, 0.6581, 0.8049]]}, "structure_after_r2scan": {"lattice_angstrom": [[12.555, -0.109, -0.003], [-0.109, 12.646, 0.07], [-0.003, 0.07, 12.675]], "sites_fractional": [["N", 0.7257, 0.2731, 0.7314], ["Zn", 0.8499, 0.1409, 0.0662], ["O", 0.74, 0.0935, 0.1754], ["N", 0.6669, 0.1506, 0.3929], ["O", 0.374, 0.2135, 0.9093], ["Zn", 0.158, 0.6251, 0.1734], ["N", 0.5598, 0.8384, 0.846], ["Al", 0.3897, 0.6836, 0.1161], ["O", 0.0674, 0.2653, 0.3275], ["O", 0.6028, 0.2408, 0.9128], ["O", 0.1542, 0.1531, 0.9781], ["Zn", 0.3407, 0.492, 0.2439], ["O", 0.8428, 0.4887, 0.8794], ["Zn", 0.195, 0.1939, 0.3085], ["N", 0.3556, 0.8089, 0.0447], ["O", 0.6289, 0.5318, 0.1913], ["Zn", 0.5105, 0.5389, 0.665], ["O", 0.8376, 0.2733, 0.2771], ["Al", 0.2896, 0.1154, 0.9649], ["N", 0.9971, 0.9414, 0.5301], ["O", 0.7475, 0.5741, 0.5008], ["Zn", 0.3884, 0.5135, 0.4936], ["Al", 0.891, 0.8468, 0.4828], ["O", 0.1327, 0.834, 0.3077], ["O", 0.1476, 0.8493, 0.8634], ["Al", 0.5074, 0.7629, 0.7309], ["Zn", 0.9551, 0.4536, 0.5809], ["Al", 0.8988, 0.5967, 0.8132], ["Al", 0.4956, 0.1815, 0.8511], ["Al", 0.7308, 0.2058, 0.8584], ["N", 0.8088, 0.2564, 0.9737], ["Zn", 0.0879, 0.8464, 0.1636], ["Zn", 0.2154, 0.413, 0.6398], ["Zn", 0.475, 0.2235, 0.1865], ["O", 0.0388, 0.7667, 0.7012], ["N", 0.2118, 0.2977, 0.7456], ["N", 0.5209, 0.5615, 0.4325], ["Zn", 0.5304, 0.938, 0.5086], ["Al", 0.599, 0.4103, 0.248], ["O", 0.0104, 0.6399, 0.8821], ["O", 0.9335, 0.0967, 0.3708], ["Al", 0.2222, 0.9247, 0.3649], ["Zn", 0.6979, 0.7551, 0.8818], ["Al", 0.5988, 0.3399, 0.7091], ["Zn", 0.1195, 0.859, 0.5803], ["Zn", 0.1556, 0.4885, 0.4258], ["Zn", 0.7858, 0.0568, 0.4011], ["O", 0.9902, 0.1447, 0.149], ["O", 0.3495, 0.0671, 0.0773], ["N", 0.5749, 0.6784, 0.6411], ["O", 0.9295, 0.5584, 0.6824], ["Zn", 0.624, 0.5892, 0.0626], ["Al", 0.628, 0.9675, 0.905], ["O", 0.9026, 0.9345, 0.7779], ["Zn", 0.4209, 0.947, 0.8009], ["Al", 0.8284, 0.3859, 0.3676], ["Al", 0.6887, 0.8328, 0.3403], ["O", 0.29, 0.0047, 0.8753], ["Zn", 0.7181, 0.6993, 0.609], ["O", 0.3011, 0.4268, 0.3874], ["N", 0.3395, 0.2133, 0.2711], ["Zn", 0.2795, 0.5594, 0.9761], ["Zn", 0.5362, 0.7019, 0.4951], ["Al", 0.8192, 0.6221, 0.3855], ["O", 0.1249, 0.9572, 0.0752], ["O", 0.6426, 0.6075, 0.9197], ["O", 0.6111, 0.3884, 0.5742], ["Zn", 0.6779, 0.2849, 0.0445], ["O", 0.227, 0.9537, 0.6681], ["O", 0.8688, 0.5096, 0.3263], ["N", 0.6181, 0.2862, 0.1795], ["Zn", 0.4713, 0.8486, 0.2966], ["Zn", 0.4428, 0.1695, 0.5969], ["Zn", 0.031, 0.2925, 0.4799], ["Al", 0.0537, 0.0731, 0.0456], ["Al", 0.3328, 0.9234, 0.5845], ["O", 0.1605, 0.0489, 0.3772], ["O", 0.7474, 0.887, 0.9413], ["Zn", 0.4319, 0.9422, 0.0633], ["Al", 0.7101, 0.2023, 0.2586], ["O", 0.7196, 0.6993, 0.3217], ["Zn", 0.2238, 0.7241, 0.4134], ["O", 0.4584, 0.7073, 0.2321], ["Zn", 0.3506, 0.0657, 0.2302], ["Al", 0.1075, 0.7226, 0.82], ["Zn", 0.0235, 0.7061, 0.3172], ["Zn", 0.627, 0.2708, 0.4728], ["O", 0.0641, 0.1572, 0.5509], ["N", 0.8337, 0.7904, 0.6027], ["O", 0.3408, 0.9292, 0.2906], ["N", 0.3462, 0.5123, 0.6392], ["Zn", 0.1464, 0.1839, 0.6729], ["Al", 0.1772, 0.9708, 0.7945], ["Al", 0.6383, 0.4902, 0.4781], ["Zn", 0.1331, 0.2672, 0.875], ["O", 0.0854, 0.071, 0.7676], ["O", 0.5187, 0.0726, 0.2343], ["O", 0.5762, 0.9892, 0.0363], ["Zn", 0.9398, 0.6675, 0.5769], ["Zn", 0.5094, 0.1034, 0.3916], ["Zn", 0.8043, 0.2941, 0.6136], ["O", 0.7953, 0.906, 0.3973], ["Al", 0.6254, 0.0084, 0.1649], ["O", 0.9337, 0.0385, 0.9803], ["Zn", 0.3454, 0.3349, 0.8114], ["N", 0.5654, 0.8311, 0.4227], ["O", 0.4832, 0.2483, 0.7212], ["Zn", 0.7062, 0.4781, 0.8348], ["Zn", 0.9867, 0.0093, 0.6674], ["O", 0.7363, 0.0661, 0.8657], ["O", 0.0538, 0.3842, 0.9235], ["N", 0.2867, 0.5736, 0.1277], ["N", 0.252, 0.8455, 0.4894], ["O", 0.171, 0.6101, 0.3405], ["Zn", 0.1011, 0.5133, 0.8751], ["N", 0.8778, 0.3433, 0.4985], ["Al", 0.8967, 0.8076, 0.7271], ["O", 0.825, 0.7128, 0.8059], ["O", 0.4183, 0.8562, 0.6753], ["Zn", 0.5738, 0.6302, 0.2992], ["Al", 0.0412, 0.0586, 0.4539], ["N", 0.5672, 0.4576, 0.7877], ["N", 0.2111, 0.617, 0.8406], ["O", 0.3718, 0.4772, 0.8742], ["Al", 0.5041, 0.5531, 0.8839], ["Zn", 0.4574, 0.7727, 0.9379], ["Zn", 0.9069, 0.363, 0.9411], ["N", 0.9304, 0.7128, 0.4295], ["O", 0.0379, 0.7034, 0.1659], ["O", 0.5243, 0.0497, 0.8354], ["O", 0.4684, 0.619, 0.0137], ["O", 0.4619, 0.4001, 0.2714], ["O", 0.6776, 0.4007, 0.3701], ["N", 0.1006, 0.4196, 0.542], ["Al", 0.959, 0.1956, 0.2733], ["O", 0.4633, 0.2566, 0.4616], ["Al", 0.8437, 0.9782, 0.8941], ["Al", 0.3248, 0.5708, 0.7679], ["Al", 0.3865, 0.3169, 0.3612], ["O", 0.6321, 0.8872, 0.227], ["Zn", 0.229, 0.8753, 0.9929], ["N", 0.4248, 0.0363, 0.5303], ["O", 0.4359, 0.6578, 0.8045]]}, "run_times": ["r²SCAN and HSE06 on the channel's crystal in our DFT code (8 atoms): 8 s on 16 vCPUs (Intel Xeon).", "melt, quench and vibrations of the glass with PET-MAD, 6 runs (143 atoms): 1,953 to 4,898 s each on 4 vCPUs (AMD EPYC, Intel Xeon).", "r²SCAN relaxation of the glass in our DFT code, 6 runs (143 atoms): 219 to 388 s each on 16 vCPUs (AMD EPYC, Intel Xeon).", "levels of the glass in our DFT code, once with HSE06 and twice with dielectric-dependent PBE0, 6 runs (143 atoms): 472 to 660 s each on 16 vCPUs (AMD EPYC).", "melt and quench of the insulator on the channel with PET-MAD, 10 runs (311 atoms): 677 to 2,107 s each on 16 vCPUs (AMD EPYC, Intel Xeon).", "r²SCAN relaxation of the stack in our DFT code, 10 runs (407 atoms): 187 to 512 s each on 16 vCPUs (AMD EPYC)."]}